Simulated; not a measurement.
{"formula": "RbAcSnS4", "space_group": "P2_1/m", "property": "spin–orbit splittings at the band edges", "method": {"name": "r²SCAN with spin–orbit coupling", "program": "dft", "known_error": "In our tests on 11 semiconductors with no atom heavier than tellurium, r²SCAN's split-off energies were typically 5% under the measured ones (in Carrier and Wei, arXiv:cond-mat/0403409), while its gaps are usually too narrow, and its spin splittings have had only one test against measurement (Sakano et al., arXiv:1205.3005)."}, "notes": ["The bands, and so the gap, were made self-consistent with spin–orbit coupling, with no atom moved.", "The crystal has an inversion, which with time reversal keeps every level twofold, so no band's spins are split.", "Coordinates of k are in the reciprocal axes of the conventional cell.", "The remaining notes are on the crystal's structure and ground state.", "The gap in r²SCAN+rVV10 is typically 20 to 30% too narrow, by our tests."], "values": {"r²SCAN_gap_without_the_coupling_eV": 2.71, "r²SCAN_gap_with_the_coupling_eV": 2.71, "valence_top_at": "Γ", "conduction_bottom_at": "zone-boundary point k = (0.5, 0, 0)", "valence_spin_splitting_meV": 0, "valence_spin_splitting_coefficient_α_eV_Å": 0, "conduction_spin_splitting_meV": 0, "conduction_spin_splitting_coefficient_α_eV_Å": 0}, "structure": {"cell": {"a": 7.062, "b": 6.893, "c": 9.044, "beta": 107.61}, "sites": [["Rb", "2e", 0.2344, 0.25, 0.4367], ["Ac", "2e", 0.2656, 0.25, 0.9427], ["Sn", "2e", 0.719, 0.25, 0.8118], ["S", "2e", 0.9208, 0.25, 0.0787], ["S", "2e", 0.9213, 0.25, 0.6471], ["S", "4f", 0.4904, 0.5135, 0.7781]], "relaxed_in": "r²SCAN+rVV10", "starting_structure": "a calculated one from the Alexandria database"}, "ground_state": {"method": "r²SCAN+rVV10", "program": "dft", "energy_above_hull_meV_per_atom": 14, "magnetic_order": "none"}, "notes_on_the_results": {"notes": ["Without the coupling, neither edge is a threefold level that lies clear of the other bands, so no split-off energy is given."]}, "run_times": {"this_property": ["r²SCAN single point (14 atoms, 24 k-points): 22 s on 4 vCPUs (Intel Xeon).", "r²SCAN single point (14 atoms, 96 k-points): 9 s on 16 vCPUs (AMD EPYC).", "r²SCAN single point with band energies (14 atoms, 24 k-points, bands at 76 k-points): 9 s on 16 vCPUs (AMD EPYC).", "r²SCAN single point with band energies (14 atoms, 24 k-points, bands at 21 k-points): 36 s on 4 vCPUs (Intel Xeon).", "r²SCAN+SOC single point with band energies (14 atoms, 24 k-points, with a search for the band edges over many further k-points): 13 min on 16 vCPUs (Intel Xeon).", "Together these used 3.6 vCPU-hours."]}}